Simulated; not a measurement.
{"formula": "AgRuF6", "space_group": "R-3", "property": "surface energy and band edges", "of": {"face": "(0 1 -1 2)", "termination": "F, with 2 F at 1.04 Å beneath it as cut"}, "method": {"name": "r²SCAN on a slab, with HSE06 for the band edges that are marked so", "program": "dft", "known_error": "Magnets with a gap are untested, and on ten faces of other crystals ionisation energies were on average 0.8 eV too low in r²SCAN and 0.4 eV off in HSE06, and up to 1.7 and 1.1 too low."}, "notes": ["The slab was started in the crystal's magnetic order, and no other was tried at the face.", "The moments are sizes, for each element's outermost atoms, however deep those lie. Each is within a sphere whose radius is about 0.4 of its atom's shortest bond, so a change in that bond at the face changes the value by that alone.", "The cut breaks 6.6 Ag–F (2.38 Å) bonds per nm², for the two new faces together.", "The slab's atoms weren't shaken in DFT, so any distortion that orders the orbitals at the face may have been missed. In our tests with a U on six faces whose ions have a choice of orbitals, shaking lowered two surface energies, by 12 and 23%.", "The slab is bare and stoichiometric. A learned potential (PET-OMat) chose its cut and starting positions, from which r²SCAN relaxed it, with its middle held. A reconstruction may have been missed.", "The remaining notes are on the crystal's structure and ground state.", "r²SCAN can choose the wrong magnetic order, or give one to a crystal that really has none."], "caution": "The crystal's structure or ground state is in some doubt; see the notes after the results.", "values": {"surface_energy_J_per_m2": 0.15, "ionisation_energy_eV": 7.85, "electron_affinity_eV": 6.83, "ionisation_energy_hse06_eV": 8.67, "electron_affinity_hse06_eV": 6.66, "gap_at_face_eV": 1.01, "tensile_surface_stress_averaged_over_directions_N_per_m": 0.2, "outer_atoms_move_out_from_slab_middle_A": {"F": 0.05}, "moment_within_spheres_of_topmost_atoms_μB": {"Ru": 1.55}, "their_moment_within_spheres_in_the_crystal_μB": {"Ru": 1.58}}, "structure": {"cell": {"a": 5.192, "c": 15.069}, "sites": [["Ag", "3a", 0, 0, 0], ["Ru", "3b", 0, 0, 0.5], ["F", "18f", 0.0174, 0.3022, 0.4274]], "relaxed_in": "r²SCAN", "starting_structure": "a calculated one from the Alexandria database", "slab": {"atoms": 80, "thickness_A": 19.3, "surface_cell": {"a": 5.85, "b": 10.38, "gamma": 90.0}}}, "ground_state": {"method": "r²SCAN", "program": "dft", "energy_above_hull_meV_per_atom": 0, "magnetic_order": "antiferromagnetic"}, "notes_on_the_results": {"notes": ["The remaining notes are on the crystal's structure and ground state.", "Without a U, the gap in r²SCAN of a compound with moments on an open d shell can be several times too narrow.", "The ground state leaves out spin–orbit coupling, which is strong on Ru, and can change or remove the moments, and with them the order and any gap."]}, "run_times": {"this_property": ["The learned potential PET-OMat, first guess at the structure, which DFT may not use (16 atoms): 8 s on 4 vCPUs (Intel Xeon).", "The learned potential PET-OMat, screening and relaxations of candidate slabs, 4 runs: from 2.2 min (at most 96 atoms, 1 face) to 8.4 min (at most 96 atoms, 12 faces) on 16 vCPUs, summing to 17 min.", "r²SCAN relaxation in a fixed cell, 7 runs (spin-polarised, cell with vacuum): from 75 s (48 atoms, 6 k-points, 8 steps) to 8.1 min (64 atoms, 15 k-points, 16 steps) on 16 vCPUs (AMD EPYC), summing to 18 min.", "r²SCAN single point, 12 runs (spin-polarised): from 10 s (16 atoms, 81 k-points) to 2.7 min (64 atoms, 24 k-points, cell with vacuum) on 16 vCPUs (AMD EPYC), summing to 12 min.", "r²SCAN single point with band energies, 3 runs (spin-polarised, cell with vacuum): from 2.8 min (96 atoms, 9 k-points, bands at 14 k-points) to 4.3 min (64 atoms, 24 k-points, bands at 29 k-points) on 16 vCPUs (AMD EPYC), summing to 10 min.", "r²SCAN single point with band energies (16 atoms, 30 k-points, bands at 1 k-point, spin-polarised): 25 s on 4 vCPUs (AMD EPYC).", "HSE06 single point with band energies (16 atoms, 30 k-points, bands at 6 k-points, spin-polarised): 55 s on 16 vCPUs (AMD EPYC).", "HSE06 single point, 2 runs (spin-polarised, cell with vacuum): 3.3 min (64 atoms, 4 k-points) and 3.5 min (48 atoms, 6 k-points) on 16 vCPUs (AMD EPYC).", "Together these used 17 vCPU-hours.", "These runs were for 4 cuts of its faces together."]}}